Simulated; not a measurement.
{"material": "amorphous Si₀.₉Al₀.₁O₁.₆₇N₀.₁₉ on InP", "family": "amorphous insulators on silicon, germanium and other cubic channels", "design": {"channel": "InP", "host": "Si", "guest": "Al", "share": 0.1, "nitrogen": 0.1}, "what": "one cell of amorphous Si₀.₉Al₀.₁O₁.₆₇N₀.₁₉", "formula": "Al4N8O68Si37", "method": "Quenched from the melt with the learned potential PET-MAD, which also gave the vibrations, and relaxed with its cell in r²SCAN (our DFT code). The gap with vibrations is from one snapshot, so its difference from the gap at rest is noisy. A gap is at Γ. It passes over one filled level for every 20 anions, and up to as many empty ones that are spread over fewer than ten atoms. The optical permittivity is from r²SCAN in VASP.", "check_against_measurements": {"summary": "This method failed its check, against internal photoemission from one group on 12 channels and photoemission from seven groups on silicon. Between channels, a change in the insulator's conduction edge over the channel's valence edge was 0.68 eV off (root mean square), where 0.5 was allowed and predicting no change gives 0.70. A change of insulator was 0.69 eV off for electrons, against 0.64, and 0.87 for holes, against 0.92. Without silica, both were about twice as far off as predicting no change. Against internal photoemission, the conduction edges of insulators other than silica lay 0.5 eV too low on silicon, on average, and 0.5 eV too high on germanium. Barriers for holes were 0.7 eV too high on average, and Al₂O₃'s and HfO₂'s on silicon 0.9 to 2.3 eV too high. Nine of the alloy channels weren't compared, SiGe among them. The channel's gap, which the barrier for electrons subtracts, is unchecked, as are the density, the permittivity and the bonds.", "properties": {}}, "caveats": ["By our own rule, a cell is partly crystallised if its cations' strongest Bragg peak is over half a perfect crystal's. Glassy ones have 0.15 to 0.4 of it, and some lie between.", "The hybrid's gaps of these glasses can miss those of real films by about 2 eV either way. Silica's is 9.9 eV against a measured 8.9 (Afanas'ev and Stesmans, 2000)."], "quench_ps": 13.8, "partly_crystallised": false, "density_g_cm3": 2.201, "optical_permittivity_zz": 2.239, "gap_ev": {"r2scan": 4.674, "hse06": 5.666, "dielectric_dependent_pbe0": 8.322, "dielectric_dependent_pbe0_with_vibrations": 7.807}, "cations": {"Al": {"anions_around": 4.0, "median_bond_angstrom": 1.79}, "Si": {"anions_around": 3.973, "median_bond_angstrom": 1.627}}, "largest_force_left_ev_angstrom": 0.016, "structure_from_learned_potential": {"lattice_angstrom": [[12.129, 0.0, 0.0], [0.0, 12.129, 0.0], [0.0, 0.0, 12.129]], "sites_fractional": [["Si", 0.1333, 0.1446, 0.4057], ["O", 0.888, 0.7327, 0.7063], ["Si", 0.0845, 0.3095, 0.0711], ["O", 0.0435, 0.1096, 0.3116], ["O", 0.6405, 0.8257, 0.5344], ["O", 0.6576, 0.0119, 0.5226], ["O", 0.3882, 0.2715, 0.2299], ["Si", 0.9164, 0.3938, 0.2438], ["O", 0.566, 0.6411, 0.4549], ["Al", 0.3142, 0.7597, 0.0941], ["O", 0.5624, 0.4759, 0.6725], ["O", 0.59, 0.3226, 0.1913], ["O", 0.5142, 0.8992, 0.3737], ["N", 0.7859, 0.6418, 0.5259], ["Si", 0.728, 0.7942, 0.0162], ["O", 0.8599, 0.2427, 0.5457], ["O", 0.0752, 0.4308, 0.0144], ["O", 0.7629, 0.552, 0.7324], ["O", 0.3666, 0.493, 0.5245], ["O", 0.8502, 0.7299, 0.2553], ["O", 0.2232, 0.2212, 0.3506], ["O", 0.2908, 0.5107, 0.9104], ["O", 0.1422, 0.4976, 0.7513], ["O", 0.4362, 0.6658, 0.0097], ["O", 0.4303, 0.4401, 0.0938], ["Si", 0.0189, 0.5479, 0.9895], ["Si", 0.1774, 0.1469, 0.9039], ["O", 0.3948, 0.8749, 0.0164], ["Si", 0.4305, 0.8577, 0.7361], ["Si", 0.066, 0.4634, 0.6469], ["Si", 0.2441, 0.5445, 0.5044], ["O", 0.6424, 0.5068, 0.3032], ["Si", 0.4275, 0.4715, 0.6479], ["O", 0.5417, 0.9184, 0.1678], ["O", 0.9556, 0.5214, 0.2638], ["O", 0.2283, 0.2264, 0.8086], ["Si", 0.6782, 0.383, 0.2705], ["Si", 0.8547, 0.6524, 0.9799], ["O", 0.4341, 0.5574, 0.2997], ["O", 0.0185, 0.3395, 0.666], ["O", 0.9037, 0.5459, 0.9135], ["Si", 0.0319, 0.013, 0.7387], ["Si", 0.8274, 0.2509, 0.4154], ["O", 0.3628, 0.799, 0.6397], ["Si", 0.6592, 0.682, 0.5401], ["O", 0.91, 0.9473, 0.2536], ["N", 0.2865, 0.087, 0.9739], ["O", 0.0852, 0.2151, 0.9742], ["Si", 0.5264, 0.7065, 0.9199], ["N", 0.2252, 0.6173, 0.3838], ["Al", 0.298, 0.5565, 0.264], ["O", 0.2034, 0.8307, 0.0294], ["O", 0.2773, 0.6163, 0.131], ["Al", 0.2723, 0.9352, 0.9644], ["Si", 0.8486, 0.8332, 0.7822], ["Si", 0.1369, 0.7167, 0.3778], ["Si", 0.9509, 0.6481, 0.2183], ["Si", 0.6309, 0.5725, 0.7367], ["Si", 0.6475, 0.9295, 0.6322], ["N", 0.3779, 0.3589, 0.6993], ["O", 0.4595, 0.2401, 0.0301], ["Si", 0.3381, 0.2425, 0.7345], ["Si", 0.1988, 0.5765, 0.8436], ["Si", 0.3066, 0.6837, 0.6808], ["O", 0.1961, 0.2805, 0.1359], ["O", 0.8352, 0.1243, 0.3672], ["O", 0.7911, 0.3941, 0.1993], ["O", 0.9706, 0.9722, 0.4605], ["O", 0.0548, 0.7155, 0.2774], ["O", 0.1169, 0.0411, 0.8415], ["O", 0.1268, 0.818, 0.4592], ["N", 0.5227, 0.9585, 0.6945], ["O", 0.7097, 0.3056, 0.379], ["O", 0.6067, 0.6841, 0.6653], ["O", 0.2389, 0.6965, 0.7939], ["O", 0.3516, 0.954, 0.7969], ["O", 0.2404, 0.4276, 0.2815], ["Si", 0.519, 0.9166, 0.0373], ["O", 0.9213, 0.3304, 0.3613], ["O", 0.7395, 0.6625, 0.0502], ["Si", 0.5522, 0.6027, 0.327], ["Si", 0.8124, 0.8569, 0.241], ["O", 0.1059, 0.6215, 0.9258], ["O", 0.9387, 0.9321, 0.787], ["O", 0.5707, 0.7201, 0.2587], ["O", 0.3576, 0.1316, 0.6537], ["O", 0.3937, 0.5882, 0.7069], ["O", 0.984, 0.3158, 0.1583], ["O", 0.1434, 0.461, 0.5357], ["O", 0.963, 0.5458, 0.6328], ["O", 0.4411, 0.1567, 0.8285], ["O", 0.2217, 0.6479, 0.5878], ["O", 0.7619, 0.8737, 0.1182], ["O", 0.5168, 0.0395, 0.9858], ["O", 0.728, 0.893, 0.3393], ["Si", 0.4683, 0.3225, 0.1366], ["Si", 0.0937, 0.9409, 0.5057], ["O", 0.3674, 0.8005, 0.2264], ["N", 0.9582, 0.6388, 0.0804], ["Si", 0.849, 0.6159, 0.6444], ["N", 0.5988, 0.8185, 0.9748], ["Si", 0.6342, 0.9158, 0.4276], ["O", 0.9801, 0.1268, 0.6911], ["Si", 0.4266, 0.0546, 0.7366], ["Si", 0.4924, 0.83, 0.2573], ["Si", 0.9359, 0.0387, 0.3468], ["Al", 0.3588, 0.5421, 0.0298], ["N", 0.8255, 0.7798, 0.9125], ["O", 0.7397, 0.8981, 0.7214], ["O", 0.0721, 0.2022, 0.5089], ["O", 0.0958, 0.9476, 0.6389], ["Si", 0.2609, 0.3026, 0.2517], ["O", 0.5934, 0.6048, 0.864], ["O", 0.4613, 0.7673, 0.822], ["Si", 0.4211, 0.1326, 0.9669], ["Si", 0.9815, 0.2291, 0.6033], ["O", 0.1816, 0.0275, 0.4536]]}, "structure_after_r2scan": {"lattice_angstrom": [[12.309, 0.317, -0.224], [0.317, 11.832, -0.063], [-0.224, -0.063, 12.169]], "sites_fractional": [["Si", 0.1335, 0.1352, 0.4086], ["O", 0.8877, 0.7321, 0.7144], ["Si", 0.0844, 0.3141, 0.0705], ["O", 0.0414, 0.103, 0.3147], ["O", 0.6355, 0.8304, 0.5327], ["O", 0.646, 0.0216, 0.5311], ["O", 0.3847, 0.245, 0.2287], ["Si", 0.9051, 0.3926, 0.2275], ["O", 0.569, 0.6393, 0.4556], ["Al", 0.2884, 0.7856, 0.1142], ["O", 0.5727, 0.4685, 0.6679], ["O", 0.5768, 0.3265, 0.1956], ["O", 0.507, 0.9218, 0.3763], ["N", 0.7904, 0.6517, 0.5232], ["Si", 0.7269, 0.7996, 0.0173], ["O", 0.8681, 0.2632, 0.5396], ["O", 0.0957, 0.4448, 0.0328], ["O", 0.7775, 0.5409, 0.7169], ["O", 0.3758, 0.48, 0.5235], ["O", 0.8447, 0.7337, 0.2551], ["O", 0.2262, 0.2029, 0.3553], ["O", 0.2984, 0.5178, 0.9124], ["O", 0.1502, 0.5009, 0.7505], ["O", 0.479, 0.6239, 0.0106], ["O", 0.3919, 0.4341, 0.119], ["Si", 0.0344, 0.5614, 0.9931], ["Si", 0.1774, 0.1562, 0.896], ["O", 0.3849, 0.8553, 0.0171], ["Si", 0.4366, 0.8429, 0.7417], ["Si", 0.0775, 0.4656, 0.6433], ["Si", 0.2528, 0.5336, 0.5001], ["O", 0.6424, 0.52, 0.288], ["Si", 0.4385, 0.4612, 0.6479], ["O", 0.5243, 0.922, 0.1679], ["O", 0.9414, 0.5214, 0.2493], ["O", 0.2268, 0.2354, 0.8027], ["Si", 0.673, 0.3891, 0.2624], ["Si", 0.8653, 0.6627, 0.9786], ["O", 0.4342, 0.5539, 0.3069], ["O", 0.03, 0.3429, 0.6665], ["O", 0.9202, 0.5538, 0.914], ["Si", 0.0298, 0.0133, 0.7389], ["Si", 0.8306, 0.2626, 0.4101], ["O", 0.3675, 0.7919, 0.641], ["Si", 0.6627, 0.6843, 0.5374], ["O", 0.9002, 0.9488, 0.258], ["N", 0.2852, 0.0919, 0.9691], ["O", 0.0868, 0.2313, 0.9625], ["Si", 0.5436, 0.6852, 0.9211], ["N", 0.2297, 0.6059, 0.3782], ["Al", 0.3048, 0.5415, 0.2557], ["O", 0.1894, 0.8586, 0.0332], ["O", 0.2879, 0.6338, 0.1318], ["Al", 0.2691, 0.9374, 0.9537], ["Si", 0.8486, 0.8403, 0.7851], ["Si", 0.1363, 0.7064, 0.3805], ["Si", 0.947, 0.6529, 0.2153], ["Si", 0.647, 0.5637, 0.7279], ["Si", 0.6406, 0.932, 0.6353], ["N", 0.395, 0.3484, 0.7015], ["O", 0.4562, 0.2414, 0.0293], ["Si", 0.337, 0.2407, 0.734], ["Si", 0.2041, 0.583, 0.8424], ["Si", 0.3098, 0.6783, 0.6786], ["O", 0.183, 0.2631, 0.1473], ["O", 0.8345, 0.1302, 0.3699], ["O", 0.7789, 0.3883, 0.1867], ["O", 0.9694, 0.9728, 0.4647], ["O", 0.05, 0.7098, 0.2821], ["O", 0.1194, 0.0451, 0.8378], ["O", 0.1205, 0.8063, 0.4658], ["N", 0.5191, 0.9486, 0.7011], ["O", 0.7114, 0.3195, 0.3752], ["O", 0.6143, 0.6815, 0.6619], ["O", 0.2407, 0.701, 0.7875], ["O", 0.3531, 0.9432, 0.8025], ["O", 0.2475, 0.4142, 0.2856], ["Si", 0.5063, 0.9026, 0.0381], ["O", 0.9203, 0.3294, 0.3448], ["O", 0.7543, 0.6647, 0.0484], ["Si", 0.5464, 0.608, 0.3273], ["Si", 0.8018, 0.8645, 0.2448], ["O", 0.114, 0.6326, 0.9248], ["O", 0.9375, 0.9383, 0.788], ["O", 0.5491, 0.7301, 0.2654], ["O", 0.3462, 0.1226, 0.6557], ["O", 0.3982, 0.5789, 0.7085], ["O", 0.9725, 0.3212, 0.1358], ["O", 0.1552, 0.4537, 0.536], ["O", 0.975, 0.5534, 0.6225], ["O", 0.435, 0.1527, 0.829], ["O", 0.2288, 0.6421, 0.5821], ["O", 0.7493, 0.8827, 0.1216], ["O", 0.5039, 0.0266, 0.983], ["O", 0.7185, 0.9017, 0.3426], ["Si", 0.4549, 0.3146, 0.1447], ["Si", 0.0909, 0.9334, 0.5121], ["O", 0.3481, 0.8308, 0.2404], ["N", 0.9698, 0.6563, 0.08], ["Si", 0.8564, 0.6179, 0.6397], ["N", 0.5957, 0.8091, 0.9782], ["Si", 0.6273, 0.9278, 0.4303], ["O", 0.9799, 0.1305, 0.6852], ["Si", 0.4189, 0.0451, 0.7401], ["Si", 0.4753, 0.848, 0.2646], ["Si", 0.9347, 0.0396, 0.3501], ["Al", 0.3665, 0.5485, 0.0328], ["N", 0.8232, 0.7918, 0.915], ["O", 0.7389, 0.9055, 0.7216], ["O", 0.0748, 0.2029, 0.5077], ["O", 0.0929, 0.9381, 0.6448], ["Si", 0.2597, 0.2836, 0.2566], ["O", 0.6232, 0.5958, 0.8562], ["O", 0.4649, 0.7481, 0.8276], ["Si", 0.4156, 0.1318, 0.9664], ["Si", 0.9871, 0.2354, 0.6002], ["O", 0.1786, 0.0145, 0.462]]}, "run_times": ["r²SCAN and HSE06 on the channel's crystal in our DFT code (8 atoms): 28 s on 16 vCPUs (AMD EPYC).", "melt, quench and vibrations of the glass with PET-MAD, 6 runs (117 atoms): 2,857 to 3,039 s each on 4 vCPUs (AMD EPYC).", "r²SCAN relaxation of the glass in our DFT code, 6 runs (117 atoms): 100 to 266 s each on 16 vCPUs (AMD EPYC, Intel Xeon).", "levels of the glass in our DFT code, once with HSE06 and twice with dielectric-dependent PBE0, 6 runs (117 atoms): 205 to 927 s each on 16 vCPUs (AMD EPYC, Intel Xeon).", "melt and quench of the insulator on the channel with PET-MAD, 10 runs (265 atoms): 880 to 2,311 s each on 16 vCPUs (AMD EPYC, Intel Xeon).", "r²SCAN relaxation of the stack in our DFT code, 10 runs (265 atoms): 203 to 427 s each on 16 vCPUs (AMD EPYC, Intel Xeon)."]}